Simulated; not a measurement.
{"formula": "Li2Ga2GeS6", "space_group": "Fdd2", "property": "piezoelectric response", "method": {"name": "r²SCAN, from the Berry phases and stresses of strained cells, the Born charges and the vibrations at Γ, at 0 K", "program": "dft", "known_error": "In our tests of r²SCAN on three crystals like wurtzite, d₃₃ was 2 to 20% from the measured one, and a soft crystal's coefficients, or those whose electrons' and atoms' parts largely cancel, can be much further off."}, "notes": ["The coefficients are the independent ones of one domain, in Voigt's notation, with x along a and y in the plane of a and b. e is for a held strain, and d for a free crystal. Both change sign in the inverted crystal.", "The remaining notes are on the crystal's structure and ground state.", "The gap in r²SCAN is typically 20 to 30% too narrow, by our tests."], "values": {"largest_longitudinal_e_C_per_m2": 0.21, "largest_longitudinal_d_pC_per_N": 8.2, "largest_shear_d_pC_per_N": 20.2, "size_of_hydrostatic_d_pC_per_N": 0.7, "largest_longitudinal_g_mV_m_per_N": 94.5, "largest_thickness_coupling_k2_percent": 0.9, "largest_shear_thickness_coupling_k2_percent": 5.5, "largest_clamped_film_e31f_C_per_m2": 0.3, "largest_harvesting_figure_GPa": 1.1, "e_C_per_m2": {"e15": 0.11, "e24": -0.25, "e31": 0.08, "e32": -0.07, "e33": 0.06}, "d_pC_per_N": {"d15": 4.9, "d24": -20.2, "d31": 1.2, "d32": -1.8, "d33": 1.3}, "elastic_constants_GPa": {"C11": 74.1, "C12": 20.0, "C13": 24.0, "C22": 63.2, "C23": 16.9, "C33": 48.4, "C44": 12.4, "C55": 22.1, "C66": 19.4}}, "structure": {"cell": {"a": 12.245, "b": 22.861, "c": 6.861}, "sites": [["Li", "16b", 0.0824, 0.2035, 0], ["Ga", "16b", 0.1108, 0.1161, 0.5563], ["Ge", "8a", 0, 0, 0.2645], ["S", "16b", 0.0574, 0.427, 0.5796], ["S", "16b", 0.067, 0.3685, 0.1062], ["S", "16b", 0.1022, 0.2735, 0.692]], "relaxed_in": "r²SCAN", "starting_structure": "a calculated one from the Materials Project"}, "ground_state": {"method": "r²SCAN", "program": "dft", "energy_above_hull_meV_per_atom": 33, "magnetic_order": "none"}, "notes_on_the_results": {"notes": ["The longitudinal e is largest in size along (x, y, z) = (0.00, 0.84, 0.55), at −0.21 C/m². Of that, +0.32 comes from the electrons with the atoms held, and −0.53 from the atoms' shifts.", "A plate's most nearly longitudinal thickness vibration has a coupling k² of up to 0.9%, with the plate's normal along (x, y, z) = (0.00, 0.78, 0.63). Along it, the static permittivity with the cell held is 9.4, and the stiffness against stretching is 51 GPa. A shear thickness vibration's k² is up to 5.5%, with the normal along b. Its motion is along (x, y, z) = (0.00, 0.00, 1.00), with an e of 0.25 C/m² in size and a stiffness at zero field of 12.4 GPa. The static permittivity along that normal is 9.7.", "In a film that its substrate holds in the plane, the transverse coefficient e₃₁,f, which is the charge on its faces for a stretch in the plane, is up to 0.30 C/m² in size, with the film's normal along (x, y, z) = (0.00, 0.85, 0.53). With that normal, e₃₁,f is +0.30 C/m² for a stretch along (x, y, z) = (0.00, −0.53, 0.85), against +0.15 for one across that. Of the +0.30, −0.39 comes from the electrons with the atoms held, and +0.69 from the atoms' shifts. The harvesting figure e₃₁,f²/ε is up to 1.1 GPa, with the normal along (x, y, z) = (0.00, 0.84, 0.54), where the film's relative permittivity is 9.6.", "In size, the largest longitudinal d is 8.2 pC/N, along (x, y, z) = (0.00, 0.83, 0.56). The largest voltage coefficient g of a plate with electrodes on its faces, which is d over the free crystal's permittivity, both along its normal, is 94.5 mV m/N, along (x, y, z) = (0.00, 0.82, 0.58). The largest shear coefficient of any cut is 20.2 pC/N in size, with the field along b, and the shear in a plane that contains the field. The hydrostatic coefficient, which is the polarisation that an equal pressure on all sides gives, is 0.7 pC/N in size. For a field along the polar axis, in whichever sense gives the larger result, the least of the three principal strain coefficients is −1.3 pC/N."]}, "run_times": {"this_property": ["r²SCAN DFPT Γ-point phonons, permittivity and Born charges with their ground state (22 atoms, 20 k-points, further k-points of its own for the field's response): 4.1 min on 4 vCPUs (Intel Xeon 6975P-C).", "r²SCAN single point with Berry-phase polarisation (22 atoms, 4×4×4 k-mesh): 32 s on 4 vCPUs (Intel Xeon).", "r²SCAN single point with Berry-phase polarisation, 6 runs (22 atoms, 4×4×4 k-mesh): 13 to 15 s each on 16 vCPUs, summing to 82 s.", "Together these used 40 vCPU-minutes."]}}